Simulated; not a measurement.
{"formula": "Ba2InGa4Sn3", "space_group": "P-4m2", "property": "Bader charges", "method": {"name": "r²SCAN, with Bader's analysis of the density", "program": "our DFT code", "known_error": "In our tests on over 100 crystals, our DFT code's and VASP's mean charges of an element differed by 0.01 e in the median, and by about 0.3 e at most, in perchlorates, where our DFT code's match a calculation with all the electrons."}, "notes": ["Sites are numbered by element in the order of the structure's list, and are given only where an element's atoms differ by 0.05 e or more.", "A Bader charge is not an oxidation state: in a salt it's usually smaller, and in an alloy it also counts how the atoms share the space.", "Our own script averages the atoms' charges, and gives any maximum of the density on a bond between two like atoms of a non-metal or metalloid to those atoms.", "Electrons between the atoms, as in an electride, count as an atom's unless the density has a maximum there.", "The values leave out spin–orbit coupling.", "The remaining notes are on the crystal's structure and ground state.", "r²SCAN puts grey tin, the reference for Sn, about 0.1 eV per atom too far below white tin, the metal (against the real difference in Mehl et al., arXiv:2010.07168). So a metal's formation energy can be about 0.1 eV too high for each Sn atom, as our fit to measured intermetallics also finds, with a wide scatter. That changes its energy above the hull only where elemental Sn is a competing phase."], "values": {"mean_charges_e": {"Ba": 1.28, "In": -0.17, "Ga": -0.29, "Sn": -0.42}, "charges_of_unlike_sites_e": {"Ga1": -0.25, "Ga2": -0.25, "Ga3": -0.32, "Sn1": -0.37, "Sn2": -0.44}, "mean_basin_volumes_Å3": {"Ba": 28.5, "In": 28.1, "Ga": 23.4, "Sn": 30.8}}, "structure": {"cell": {"a": 5.047, "c": 10.648}, "sites": [["Ba", "2g", 0, 0.5, 0.2561], ["In", "1a", 0, 0, 0], ["Ga", "1c", 0.5, 0.5, 0.5], ["Ga", "1d", 0, 0, 0.5], ["Ga", "2g", 0, 0.5, 0.876], ["Sn", "1b", 0.5, 0.5, 0], ["Sn", "2g", 0, 0.5, 0.6203]], "relaxed_in": "r²SCAN", "starting_structure": "a calculated one from the Alexandria database"}, "ground_state": {"method": "r²SCAN", "program": "our DFT code", "energy_above_hull_meV_per_atom": 31, "magnetic_order": "none"}, "run_times": {"this_property": ["Our DFT code, r²SCAN single point with Bader charges (10 atoms, 384 k-points): 48 s on 4 vCPUs (AMD EPYC)."]}}